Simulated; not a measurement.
{"formula": "La2ZrPt4Ge3", "space_group": "P-4m2", "property": "optical response and colour of a metal", "method": {"name": "r²SCAN", "program": "dft", "known_error": "In our tests on 21 metals, its reflectance near 633 nm missed the measured one by 4 percentage points in the median, but by 19 to 28 in copper, TiN and AuAl₂, and in an earlier test by 38 in VN."}, "notes": ["The spectrum is that of independent particles, without local fields or spin–orbit coupling. The free electrons' damping isn't calculated, but taken as 0.1 eV. The transitions between bands are smeared by 0.1 eV, and their lifetimes, which would smooth peaks and dips, are left out.", "A reflectance is a flat surface's at normal incidence, and the colour is that of its mirror reflection in daylight. They and ε are means over polarisations. The film is free-standing and has that mean ε, and the sunlight is AM1.5G. The sphere is far smaller than the wavelength, and a value for a range is a mean over photon energy. The dip is the lowest clear local minimum from 390 to 750 nm, and its place is only rough.", "r²SCAN misplaces the f levels of La, so the transitions from or to them are unreliable.", "The lowest plasmon is taken as the first energy at which ε₁ rises through zero with an ε₂ under 2, or under 5 if that zero is sharp. The strongest peak of energy loss can lie far higher. Over 8 eV ε₁ often grazes zero, so the plasmon can be many eV wide, and another zero could have counted. Its energy hasn't been tested against measurement."], "structure": {"cell": {"a": 4.368, "c": 10.617}, "sites": [["La", "2g", 0, 0.5, 0.2651], ["Zr", "1a", 0, 0, 0], ["Pt", "1c", 0.5, 0.5, 0.5], ["Pt", "1d", 0, 0, 0.5], ["Pt", "2g", 0, 0.5, 0.8571], ["Ge", "1b", 0.5, 0.5, 0], ["Ge", "2g", 0, 0.5, 0.6254]], "relaxed_in": "r²SCAN", "starting_structure": "a calculated one from the Alexandria database"}, "values": {"unscreened_plasma_energy_of_free_electrons_eV": 2.99, "least_unscreened_plasma_energy_over_polarisations_eV": 2.34, "polarisation_of_plasmon_and_onset": "across c", "lowest_plasmon_eV": 14.28, "interband_onset_eV": null, "reflectance_percent": {"450 nm": 45, "550 nm": 41, "633 nm": 45, "650 nm": 46}, "permittivity_at_633_nm": {"ε1": 3.1, "ε2": 13}, "dip_in_reflectance": {"wavelength_nm": 560, "reflectance_percent": 41}, "interband_ε2": {"0.5 eV": 75, "0.75 eV": 44, "1 eV": 21, "1.25 eV": 17, "1.5 eV": 16, "2 eV": 13, "3 eV": 12, "5 eV": 9.2}, "colour_CIELAB": {"L*": 71, "a*": 3, "b*": -3, "C*": 4}, "sunlight_absorbed_by_an_opaque_piece_percent": 49, "daylight_through_a_10_nm_film_percent": 33, "width_of_hyperbolic_range_eV": 0.0, "absorption_of_a_small_sphere_in_water_um2_per_um3": {"400 to 700 nm": 14, "700 to 1350 nm": 8.2}, "mean_interband_ε2_from_800_to_2500_nm": 30}, "ground_state": {"method": "r²SCAN", "program": "dft", "energy_above_hull_meV_per_atom": 99, "magnetic_order": "none"}, "notes_on_the_results": {"notes": ["The free electrons' plasma energy is 2.99 eV (3.3 across c and 2.3 along c). The plasmon is given for light polarised across c, where the crystal conducts best. That polarisation's ε₁ first rises through zero at 1.37 eV, but with an ε₂ of 8.9 that is too damped to count as a plasmon. The lowest zero that is sharp, or has little loss, is the plasmon at 14.28 eV.", "Up to 8 eV, the mean ε₂ of the transitions between bands has a local peak of 16 at 2.6 eV. For light polarised across c, the ε₂ of the transitions between bands is already over 1 at 0.3 eV, the lowest energy that is looked at, so no onset is given. A clear window, in which it stays under 1 just above the plasmon, is looked for only where the plasmon lies under 5 eV.", "At 633 nm, by axis, ε is 7.5 + 12i across c and −5.6 + 16i along c. Depending on the polarisation, it reflects 39% across c and 58% along c, a contrast of 19 points.", "Between 0.5 and 5 eV, a small sphere of it in water absorbs with its most prominent peak at 1.32 eV, where its cross-section for each volume is 11 μm² per μm³ and ε is −1.6 + 9.1i for the polarisation that absorbs most. By 5 eV that cross-section has risen further, to 49. The sphere's plasmon needs ε₁ near −3.5 and a small ε₂.", "From 4.68 eV to 5.82 eV, ε₁ is negative for one polarisation and positive for another, and that is the widest of several such stretches. But to count as hyperbolic it has to be larger in size than ε₂ in both, and no such range is 0.05 eV wide. Within that stretch it comes nearest at 4.96 eV, where ε is 1.1 + 9.0i across c and −0.74 + 9.4i along c."]}, "run_times": {"this_property": ["r²SCAN single point with independent-particle optics (10 atoms, 294 k-points, 147-point k-mesh for the optics, 184 bands, k·p interpolation between the k-points): 1.7 min on 4 vCPUs (AMD EPYC)."]}}